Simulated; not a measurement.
{"formula": "YbV(AsO4)2", "space_group": "C2/m", "property": "magnetic ground state among collinear orders", "method": {"name": "r²SCAN+U (U = 1 eV on V)", "program": "dft", "known_error": "On oxides and halides with a U in our tests, it told rightly whether a magnet has a net moment or is an antiferromagnet in 158 of 184, missed measured ordered moments by 0.3 μB on average, and gave an order to 10 of 11 that really have none."}, "notes": ["The moments are spins alone, and a site's is that within a sphere whose radius is about 0.4 of its atom's shortest bond.", "The values with spin–orbit coupling rest on a further run, with no atom moved and the spins started along c. All the others leave it out.", "The polarisation is averaged over about 0.1 eV.", "r²SCAN binds trivalent Yb too weakly, by about 0.6 eV for each Yb atom beyond its usual error, and divalent YbCl₂ by 0.4, in our tests against measurement. It also puts Yb's filled 4f levels too high, which narrows the gap of a compound of divalent Yb or closes it."], "caution": "Some of these results are doubtful; see the notes after them.", "structure": {"cell": {"a": 8.027, "b": 5.529, "c": 6.858, "beta": 91.59}, "sites": [["Yb", "2a", 0, 0, 0], ["V", "2c", 0, 0, 0.5], ["As", "4i", 0.3622, 0, 0.7308], ["O", "4i", 0.2362, 0, 0.5313], ["O", "4i", 0.2741, 0, 0.9472], ["O", "8j", 0.0183, 0.2441, 0.2758]], "relaxed_in": "r²SCAN+U (U = 1 eV on V)", "starting_structure": "a calculated one from the Alexandria database"}, "values": {"magnetic_order": "ferrimagnetic", "kind_of_order_is_decided_in_this_method": false, "net_moment_μB_per_formula_unit": 1.0, "magnetisation_T": 0.077, "site_moments_μB": {"Yb": -0.76, "V": 1.37}, "spin_polarisation_at_fermi_level_percent": 100, "whole_band_gap_of_the_insulating_spin_eV": 3.95, "with_spin_orbit": {"sizes_of_spin_moments_μB": {"Yb": 0.68, "V": 1.38}, "net_spin_moment_μB_per_formula_unit": 1.09}, "without_it_on_the_same_k_points": {"sizes_of_spin_moments_μB": {"Yb": 0.76, "V": 1.37}, "net_spin_moment_μB_per_formula_unit": 1.0}, "list_of_orders": [{"order": "the ground state's order (spins opposed in none of the V–V pairs at 4.87 Å, none at 6.86 Å and all of the V–Yb pairs at 3.43 Å)", "energy_meV_per_magnetic_atom": -6.3}, {"order": "parallel spins", "energy_meV_per_magnetic_atom": 0}, {"order": "spins opposed in half of the V–V pairs at 4.87 Å, none at 6.86 Å and all of the V–Yb pairs at 3.43 Å", "energy_meV_per_magnetic_atom": 1.3}, {"order": "spins opposed in all of the V–V pairs at 4.87 Å, none at 6.86 Å and all of the V–Yb pairs at 3.43 Å", "energy_meV_per_magnetic_atom": 9.4}]}, "ground_state": {"method": "r²SCAN+U", "program": "dft", "energy_above_hull_meV_per_atom": 36}, "notes_on_the_results": {"notes": ["By their coarse meshes of k-points, the list's energies can be several meV off.", "The magnetic order is undecided, since the lowest states are too close to rank with confidence. One of them has a net moment of 2.6 μB per formula unit, and the values are for another. Spins are opposed in all of the V–Yb pairs at 3.43 Å and in none of the V–V pairs at 4.87 Å.", "This is the lowest state found from 11 collinear starts. The list's distances and energies, per Yb or V atom, are from rougher runs with fewer k-points, on the structure relaxed from parallel spins. With the full k-points, and relaxed only where that promised a gain, this state lies 2.1 meV per Yb or V atom below parallel spins. Relaxing this order promised next to no gain, so its structure is the one to which the parallel start relaxed. The list leaves out further states, from +3.9 up.", "The electrons with a U may settle in several states, and this is the lowest that a search found in this cell.", "The ground state's Fermi level lies about 0.1 eV below a gap of about 1.3 eV, with 1 hole between them for every 12 atoms. It is a half-metal, with its gap in the minority spin.", "The crystal comes out as a metal with its U, which suits insulators: a U favours moments, and an order of charges or orbitals that would open a gap can be missed."]}}